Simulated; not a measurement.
{"formula": "Cs2KBi", "space_group": "P6_3/mmc", "property": "band gap", "method": {"name": "HSE06, without phonons or spin–orbit coupling, but for the values that name the coupling", "program": "dft", "known_error": "In our tests on 56 compounds of Tl, Pb or Bi, HSE06 without spin–orbit coupling missed the measured gap by 0.5 eV on average, and was usually too wide."}, "notes": ["The change that spin–orbit coupling makes to the gap is from HSE06 made self-consistent with it.", "The gap with the coupling is the one to compare with measurement.", "In our tests on 16 gaps under 4 eV, HSE06 with the coupling was 0.2 eV narrower than measured on average, and it can be 1 eV narrower in an ionic crystal.", "The remaining notes are on the crystal's structure and ground state.", "The ground state's two gaps alone don't show whether spin–orbit coupling has inverted the bands."], "caution": "Some of these results are doubtful; see the notes after them.", "structure": {"cell": {"a": 6.29, "c": 12.053}, "sites": [["Cs", "4f", "1/3", "2/3", 0.5843], ["K", "2b", 0, 0, 0.25], ["Bi", "2c", "1/3", "2/3", 0.25]], "relaxed_in": "r²SCAN+rVV10", "starting_structure": "a calculated one, made by putting other elements into a structure from the Materials Project or the Crystallography Open Database and relaxing it with the learned potential PET-OMat"}, "values": {"band_gap_eV": 0.49, "gap_type": "indirect", "valence_top_at": "M", "conduction_bottom_at": "Γ", "least_direct_gap_eV": 0.62, "least_direct_gap_at": "Γ", "band_gap_with_spin_orbit_eV": 0.13, "gap_type_with_spin_orbit": "direct, or nearly so", "least_direct_gap_with_spin_orbit_eV": 0.13}, "ground_state": {"method": "r²SCAN+rVV10", "program": "dft", "energy_above_hull_meV_per_atom": 11, "band_gap_eV": 0.31, "band_gap_with_spin_orbit_eV": 0.07, "magnetic_order": "none"}, "notes_on_the_results": {"notes": ["In so narrow a gap the coupling may have inverted the bands, which this calculation doesn't check."]}, "run_times": {"this_property": ["HSE06 single point with band energies, 3 runs (8 atoms): from 12 s (32 k-points, bands at 2 k-points) to 40 s (75 k-points, bands at 5 k-points) on 16 vCPUs, summing to 78 s.", "HSE06+SOC single point (8 atoms, 32 k-points): 1.9 min on 16 vCPUs (Intel Xeon).", "HSE06+SOC single point with band energies, 2 runs (8 atoms, 32 k-points, bands at 3 k-points): 2.1 to 3.0 min each on 32 vCPUs (Intel Xeon).", "Together these used 3.6 vCPU-hours."]}}